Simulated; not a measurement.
{"formula": "MoS2", "space_group": "P-6m2", "property": "Bader charges", "method": {"name": "r²SCAN+rVV10, with Bader's analysis of the density", "program": "our DFT code", "known_error": "In our tests on over 100 crystals, our DFT code's and VASP's mean charges of an element differed by 0.01 e in the median, and by about 0.3 e at most, in perchlorates, where our DFT code's match a calculation with all the electrons."}, "notes": ["A Bader charge is not an oxidation state: in a salt it's usually smaller, and in an alloy it also counts how the atoms share the space.", "Our own script averages the atoms' charges, and gives any maximum of the density on a bond between two like atoms of a non-metal or metalloid to those atoms.", "The remaining notes are on the crystal's structure and ground state.", "The gap in r²SCAN+rVV10 is typically 20 to 30% too narrow, by our tests."], "structure": {"cell": {"a": 3.171, "c": 6.81}, "sites": [["Mo", "1a", 0, 0, 0], ["S", "2h", "1/3", "2/3", 0.2285]], "relaxed_in": "r²SCAN+rVV10", "starting_structure": "a calculated one from the Alexandria database"}, "values": {"mean_charges_e": {"Mo": 1.31, "S": -0.66}, "mean_basin_volumes_Å3": {"Mo": 12.4, "S": 23.5}}, "ground_state": {"method": "r²SCAN+rVV10", "program": "our DFT code", "energy_above_hull_meV_per_atom": 25, "magnetic_order": "none"}, "notes_on_the_results": {"notes": ["The remaining notes are on the crystal's structure and ground state.", "The crystal lies 25 meV per atom above another structure of this formula, a measured one (COD 1531960) in space group P6_3/mmc."]}, "run_times": {"this_property": ["Our DFT code, r²SCAN+rVV10 single point with Bader charges (3 atoms, 864 k-points): 7 s on 4 vCPUs (AMD EPYC)."]}}